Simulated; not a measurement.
{"formula": "CuSCN", "space_group": "P6_3mc", "property": "point defect", "of": {"defect": "O on N's site"}, "method": {"name": "r²SCAN supercell at one k-point, searched from several starting structures in PBEsol, corrected for its size, and set against HSE06's band edges", "program": "VASP 6.6.1, with our DFT code for the band edges and the permittivity, and pydefect 0.10.1 for the correction", "known_error": "Twenty donors' levels were 0.15 eV from measured ones on average, but the seven deeper than 0.1 eV were 0.4 off and the worst 1.4, and localised holes were up to 0.8 eV too deep; formation energies were 0.5 eV off for Schottky and Frenkel pairs, nearly all in halides, and a like calculation of neutral oxygen vacancies was 0.8 eV off."}, "notes": ["Charges from +1 to −1 were calculated, in a supercell of 56 atoms whose images lie 10.0 Å apart. There, at one mean-value k-point, away from Γ, VASP relaxed eight defect structures with PBEsol, and then, with r²SCAN, the best at each charge that the defect held. A relaxation stops, often at its first step in the second functional, once it is predicted to gain under 4 meV more in the first or 8 meV in the second, and that gain is counted. One that runs out of steps may have up to 50 meV left. The size correction (after Kumagai and Oba) uses a static permittivity of 4.8 to 6.4 by axis.", "The remaining notes are on the crystal's structure and ground state.", "r²SCAN puts Cu's and Ag's filled d levels too high, so such a compound's gap is typically 0.6 to 1.1 eV too narrow, and can close."], "caution": "Some of these results are doubtful; see the notes after them.", "values": {"host_band_gap_eV": 3.2, "stable_charges": [1, 0, -1], "transition_levels": [{"charges": "+1/0", "above_valence_band_eV": null, "below_conduction_band_eV": null}, {"charges": "0/-1", "above_valence_band_eV": 1.55, "below_conduction_band_eV": 1.65, "kind": "hole localised at the defect"}], "formation_energy_with_fermi_level_at_valence_band_top_eV": {"+1": 0.78, "0": 1.36, "-1": 2.91}, "formation_energy_with_fermi_level_in_mid_gap_eV": 1.31, "growth_for_these_energies": {"chemical_potentials_from_elements_at_0_K_eV": {"O": -2.05, "N": 0.0}, "in_equilibrium_with": ["the phases into which the crystal would decompose, in its place", "elemental C", "solid CO₂ from the Materials Project"]}, "unpaired_electrons": {"+1": 0, "0": 1, "-1": 0}}, "structure": {"cell": {"a": 3.789, "c": 10.915}, "sites": [["Cu", "2b", "1/3", "2/3", 0], ["C", "2b", "1/3", "2/3", 0.2793], ["N", "2b", "1/3", "2/3", 0.1726], ["S", "2b", "1/3", "2/3", 0.4315]], "relaxed_in": "r²SCAN", "starting_structure": "a calculated one from the Materials Project"}, "ground_state": {"method": "r²SCAN", "program": "our DFT code", "energy_above_hull_meV_per_atom": 286, "magnetic_order": "none"}, "notes_on_the_results": {"notes": ["Aligned by the mean electrostatic potential, HSE06's valence-band top lies 0.64 eV below r²SCAN's, and its conduction-band bottom 0.36 eV above r²SCAN's, whose gap is 2.20 eV with the supercell's settings. Unless it is said below, a deep level stays put while those edges move, so its depth changes by that edge's shift.", "The level (+1/0) isn't settled, since if the localised hole comes out too deep, it comes out too near the valence band. The crossing (+1/−1) doesn't depend on that, and lies 1.07 eV above the valence-band top. At the level (0/−1) the hole is localised on and around one C (one with 1 O and 1 S neighbours). Its energy is taken from the orbital that it empties, in the distorted cell with that orbital filled, since r²SCAN would spread it out, and moves with the valence-band top from r²SCAN to HSE06. In our tests holes that spread this far over their neighbours came out 0.2 to 0.3 eV too deep in a cell of the usual size.", "At a charge of +1, it has 1 C at 1.17 Å, where N had 1 C at 1.16 Å and 1 Cu at 1.88 Å (of which 1 Cu is now 2.33 Å away). At a charge of −1, it has 1 C at 1.20 Å and 1 Cu at 2.04 Å, where N had 1 C at 1.16 Å and 1 Cu at 1.88 Å, and lies 0.3 Å off the site, and one C atom has moved 0.9 Å off its site. At a charge of 0 the defect has the localised hole. 34% of its orbital is on one C, with 22% on one O, 20% on one S and 11% on one Cu nearby. The C's bond to O, of 1.20 Å, lengthens by 0.01 Å, and its bond to S, of 2.23 Å, shortens by 0.44 Å. The angle between those two bonds opens from 109° to 127°.", "By these energies the crystal can't form from N₂ at 1000 K and 1 bar (−1.03 eV for N), so, of the growths that its competing phases allow, the one that needs the least of that gas is taken, whether or not it is the best. These energies put the crystal 282 meV per atom above its competing phases of other formulas, so it is taken as level with them, which narrows the chemical potentials' range or fixes them.", "The following capture's numbers are only for information, and aren't settled, since the carrier is loosely trapped, and in GaN such a one's emission came out 0.8 eV too low. At a charge of 0 the defect can capture an electron from the conduction-band bottom, which frees 1.65 eV. The atoms then move, by 3.2 amu^½ Å in mass-weighted distance, and give 0.83 eV to phonons, so the emission peaks at 0.82 eV. Of that relaxation, 0.09 eV is the correction for the cell's size, mostly for the ions' polarisation beyond it. The motion and its forces are only those within the cell. By the forces that set off that motion, the phonons' mean energy is 77 meV, and so the Huang–Rhys factor is 11. That makes the band 0.59 eV wide at half its height in the cold, and 0.63 eV at 300 K. The two states' parabolas cross 0.20 eV up, which is the classical barrier to capture without light. Any error in HSE06's gap passes into these energies.", "These numbers aren't settled, and are only for information. Counted from the valence-band top, the runs put the level (+1/0) at 0.59 eV.", "With the Fermi level less than 0.29 eV below the conduction-band bottom its energy is below zero, so it would form until it had pushed the Fermi level back. No growth is in equilibrium with so unstable a crystal. Its own atoms' chemical potentials are on average 0.28 eV higher than those that are used, and one element's may be many times that, which would shift the formation energies, but not the levels.", "Only the nearest neighbours are listed, so longer bonds may be left out. HSE06 often makes so wide a gap too narrow, by a few tenths of an eV or, in the widest, by over 2 eV, so levels may lie further from one edge or both than is given, and one just inside the true gap may be missed. The edges' error also passes into the formation energies of charged states, and of those with a shallow or localised carrier."]}, "run_times": {"this_property": ["Our DFT code, r²SCAN single point (8 atoms, 108 k-points): 6 s on 4 vCPUs (Intel Xeon 6975P-C).", "Our DFT code, HSE06 single point with band energies (8 atoms, 108 k-points, bands at 2 k-points): 28 s on 16 vCPUs (AMD EPYC).", "Our DFT code, r²SCAN single point with band energies (8 atoms, 192 k-points, bands at 4 k-points): 6 s on 4 vCPUs (Intel Xeon 6975P-C).", "Our DFT code, r²SCAN DFPT Γ-point phonons, permittivity and Born charges with their ground state (8 atoms, 147 k-points, further k-points of its own for the field's response): 1.9 min on 4 vCPUs (Intel Xeon Platinum 8259CL).", "pydefect, finite-size charge corrections, 12 runs: 2 to 4 s each on 4 vCPUs, summing to 27 s.", "Its runs, timed or not, include those on the perfect crystal, and any on an element, but not those behind its hull of competing phases."]}}